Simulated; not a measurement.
{"formula": "Ba2Rh4Sn3Sb", "space_group": "P-4m2", "property": "Bader charges", "method": {"name": "r²SCAN, with Bader's analysis of the density", "program": "our DFT code", "known_error": "In our tests on over 100 crystals, our DFT code's and VASP's mean charges of an element differed by 0.01 e in the median, and by about 0.3 e at most, in perchlorates, where our DFT code's match a calculation with all the electrons."}, "notes": ["Sites are numbered by element in the order of the structure's list, and are given only where an element's atoms differ by 0.05 e or more.", "A Bader charge is not an oxidation state: in a salt it's usually smaller, and in an alloy it also counts how the atoms share the space.", "Our own script averages the atoms' charges, and gives any maximum of the density on a bond between two like atoms of a non-metal or metalloid to those atoms.", "Electrons between the atoms, as in an electride, count as an atom's unless the density has a maximum there.", "The values leave out spin–orbit coupling."], "caution": "The crystal's structure or ground state is in some doubt; see the notes after the results.", "values": {"mean_charges_e": {"Ba": 1.27, "Rh": -0.84, "Sn": 0.27, "Sb": 0.01}, "charges_of_unlike_sites_e": {"Rh1": -0.75, "Rh2": -0.75, "Rh3": -0.93, "Sn1": 0.33, "Sn2": 0.23}, "mean_basin_volumes_Å3": {"Ba": 25.0, "Rh": 23.0, "Sn": 22.3, "Sb": 24.1}}, "structure": {"cell": {"a": 4.688, "c": 10.609}, "sites": [["Ba", "2g", 0, 0.5, 0.2455], ["Rh", "1a", 0, 0, 0], ["Rh", "1b", 0.5, 0.5, 0], ["Rh", "2g", 0, 0.5, 0.6226], ["Sn", "1c", 0.5, 0.5, 0.5], ["Sn", "2g", 0, 0.5, 0.879], ["Sb", "1d", 0, 0, 0.5]], "relaxed_in": "r²SCAN", "starting_structure": "a calculated one from the Alexandria database"}, "ground_state": {"method": "r²SCAN", "program": "our DFT code", "energy_above_hull_meV_per_atom": 39, "magnetic_order": "ferromagnetic", "kind_of_order_is_decided_in_this_method": false}, "notes_on_the_results": {"notes": ["The remaining notes are on the crystal's structure and ground state.", "The magnetic order is undecided, since the lowest states are too close to rank with confidence. DFT often gives a metal weak moments that the real one lacks, so this one's may not be real."]}, "run_times": {"this_property": ["Our DFT code, r²SCAN single point with Bader charges (10 atoms, 384 k-points, spin-polarised): 53 s on 16 vCPUs (AMD EPYC)."]}}